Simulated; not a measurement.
{"formula": "Cs2AgHgF6", "space_group": "I4/mmm", "property": "refractive index and optical absorption", "method": {"name": "r²SCAN by independent particles, moved to HSE06's gap, without excitons, local fields, phonons or spin–orbit coupling", "program": "dft", "known_error": "We have no test on magnets, and in our tests on 54 other crystals with direct gaps over 1.2 eV, it missed the refractive index measured below the gap by 3% on average."}, "notes": ["The onsets share the error of HSE06's gap. We have no test on such magnets, and in our tests on 44 magnetic insulators of 3d metals HSE06 missed the measured gap by 0.7 eV on average.", "The remaining notes are on the crystal's structure and ground state.", "r²SCAN can choose the wrong magnetic order, or give one to a crystal that really has none."], "caution": "Some of these results are doubtful; see the notes after them.", "structure": {"cell": {"a": 6.392, "c": 9.265}, "sites": [["Cs", "4d", 0, 0.5, 0.25], ["Ag", "2a", 0, 0, 0], ["Hg", "2b", 0, 0, 0.5], ["F", "4e", 0, 0, 0.273], ["F", "8h", 0.2331, 0.2331, 0]], "relaxed_in": "r²SCAN", "starting_structure": "a calculated one from the Alexandria database"}, "values": {"refractive_index_at_long_wavelengths": 1.81, "electronic_permittivity": 3.28, "refractive_index_at_589_nm": 2.07, "refractive_index_at_589_nm_by_polarisation": {"across c": 2.18, "along c": 1.82}, "birefringence_at_long_wavelengths": 0.169, "birefringence_at_589_nm": 0.374, "abbe_number": null, "onset_of_direct_absorption_at_1_per_μm_eV": 2.3, "onset_above_band_gap_eV": 0.06, "onset_of_direct_absorption_at_10_per_μm_eV": 2.38, "direct_absorption_at_589_nm_per_μm": 0, "efficiency_of_an_ideal_solar_cell_0.5_μm_thick_by_direct_absorption_percent": 15.8}, "ground_state": {"method": "r²SCAN", "program": "dft", "energy_above_hull_meV_per_atom": 4, "magnetic_order": "antiferromagnetic"}, "notes_on_the_results": {"notes": ["Every transition is moved up by 1.43 eV, which makes the least direct gap 2.30 eV, as in HSE06. The band gap in HSE06 is 2.24 eV, and without phonons nothing is absorbed between the two.", "The transition across r²SCAN's least direct gap is weak: its Kane energy 2|p|²/m is 0.12 eV, as a mean over polarisations (0.09 across c and 0.17 along c). No transition at that point up to 3.0 eV higher has a mean Kane energy of 1 eV. But absorption is strong just above that gap, so the transition across the least direct gap doesn't describe the edge.", "The polarisations' onsets lie close together: their spread, from where one reaches 1 per μm to where all do, is 0.03 eV.", "Up to 9 eV, the mean ε₂, smoothed by 0.1 eV, has 5 peaks, of which the lowest in energy and the most prominent are 2.6 at 2.5 eV, 1.6 at 3.3 eV, 1.3 at 4.4 eV and 1.7 at 6.4 eV.", "The mean index doesn't rise from 656 nm to 486, where it is 1.97 and 1.86, so it has no Abbe number.", "Sunlight (AM1.5G) offers 9.9 mA/cm² above the band gap of 2.24 eV, of which a film 500 nm thick on a mirror, with no reflection at its front, absorbs 8.9 by direct transitions. With only the radiative loss of a perfect absorber with that gap, a film's efficiency would be 15.8%. That is as uncertain as the absorption near the edge.", "The shift exceeds the gap that it corrects, so the strength of the absorption near the edge is uncertain. Where that absorption is strong, the index is uncertain too, even at long wavelengths. In a magnet one shift for all transitions is crude, and those within an ion's own shell, which colour many such crystals, are missing. If p, d or f levels of Hg form a band edge, spin–orbit coupling mixes them, which can brighten a weak or forbidden transition, though not one that parity forbids.", "The order of its spins splits polarisations that the given structure makes alike, so the spread of the onsets is unsure, and the birefringence may owe something to that order.", "The remaining notes are on the crystal's structure and ground state.", "Without a U, the gap in r²SCAN of a compound with moments on an open d shell can be several times too narrow."]}, "run_times": {"this_property": ["HSE06 single point with band energies (20 atoms, 24 k-points, bands at 6 k-points, spin-polarised): 88 s on 16 vCPUs (Intel Xeon).", "r²SCAN single point with independent-particle optics (20 atoms, 108 k-points, 173 bands, k·p interpolation between the k-points, spin-polarised): 2.3 min on 16 vCPUs (Intel Xeon).", "r²SCAN single point with independent-particle optics (20 atoms, 108 k-points, 1 k-point for the optics, 28 empty bands, spin-polarised): 20 s on 16 vCPUs (AMD EPYC).", "Together these used 66 vCPU-minutes."]}}